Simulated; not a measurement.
{"formula": "C7H5ClN2O2", "space_group": "P-1", "property": "band gap under pressure", "method": {"name": "r²SCAN+rVV10, from cells of slightly less and more volume with the shape and atoms relaxed, at 0 K", "program": "dft", "known_error": "In our tests of r²SCAN on nine mostly stiff crystals without moments, the gap's dE/d ln V was on average 1.0 eV from the measured one and its dE/dP 7 meV per GPa, though a soft crystal's error per GPa can be many times that."}, "notes": ["Its molecules, chains or layers are only weakly bound to one another, so the modulus, and any slope per GPa, is rough.", "The remaining notes are on the crystal's structure and ground state.", "In a crystal of molecules, the gap in r²SCAN+rVV10 was typically 35 to 45% narrower than by G₀W₀ in our tests."], "caution": "Some of these results are doubtful; see the notes after them.", "values": {"gap_slope_with_pressure_meV_per_GPa": -53.9, "gap_slope_with_log_volume_eV": 0.55, "least_direct_gap_slope_with_log_volume_eV": 0.52, "hydrostatic_bulk_modulus_GPa": 10.2}, "structure": {"cell": {"a": 5.961, "b": 7.75, "c": 9.119, "alpha": 68.99, "beta": 73.66, "gamma": 86.26}, "sites": [["C", "2i", 0.088, 0.2248, 0.4144], ["C", "2i", 0.0854, 0.7364, 0.3459], ["C", "2i", 0.1057, 0.1869, 0.5735], ["C", "2i", 0.1181, 0.6747, 0.5974], ["C", "2i", 0.1393, 0.7369, 0.1859], ["C", "2i", 0.2356, 0.227, 0.1432], ["C", "2i", 0.2353, 0.5989, 0.7232], ["H", "2i", 0.0775, 0.1687, 0.1382], ["H", "2i", 0.1631, 0.623, 0.8384], ["H", "2i", 0.2406, 0.378, 0.0903], ["H", "2i", 0.3668, 0.5869, 0.4204], ["H", "2i", 0.3903, 0.1754, 0.0778], ["O", "2i", 0.2486, 0.1688, 0.3086], ["O", "2i", 0.4137, 0.5102, 0.7041], ["N", "2i", 0.1775, 0.7365, 0.0542], ["N", "2i", 0.2154, 0.653, 0.4499], ["Cl", "2i", 0.3195, 0.0697, 0.6533]], "relaxed_in": "r²SCAN+rVV10", "starting_structure": "a measured one from the Crystallography Open Database"}, "ground_state": {"method": "r²SCAN+rVV10", "program": "dft", "energy_above_hull_meV_per_atom": 395, "band_gap_eV": 2.24, "magnetic_order": "none"}, "notes_on_the_results": {"notes": ["With 2% less and more volume (steps of 0.02 in ln V), and the shape and atoms relaxed, the pressure changes by +0.23 and −0.18 GPa, which is a bulk modulus of 10.2 GPa. Each 1% of volume changes a by −0.12%, b by 0.64% and c by 0.23%, and the angles too.", "The r²SCAN+rVV10 gap changes by −10 meV when squeezed and by +13 meV when stretched, so dE/d ln V is 0.55 eV and dE/dP is −53.9 meV per GPa.", "The least direct gap changes by −9 meV when squeezed and by +11 meV when stretched, so its dE/d ln V is 0.52 eV and its dE/dP is −50.4 meV per GPa.", "A slope of under 1 eV in the volume is within the method's error, so even its sign is unsure.", "The remaining notes are on the crystal's structure and ground state.", "Its volume ends 8% smaller than in the measured structure from which it began. The calculation leaves out thermal and zero-point expansion."]}, "run_times": {"this_property": ["r²SCAN+rVV10 relaxation in a fixed cell, 11 runs (34 atoms, 112 k-points): from 14 s (1 step) to 88 s (10 steps) on 16 vCPUs, summing to 7.5 min.", "r²SCAN+rVV10 single point with band energies, 3 runs (34 atoms, 36 k-points, bands at 78 k-points): 8 to 12 s each on 16 vCPUs (AMD EPYC), summing to 29 s.", "Together these used 2.1 vCPU-hours."]}}